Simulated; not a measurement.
{"material": "amorphous B₄₅N₂₉H₂₆ at 2.031 g/cm³", "nominal_atomic_percent": {"B": 45.0, "H": 26.0, "N": 29.0}, "how_its_cells_were_made": "Learned potentials (NEPs) cooled 6 melts of about 121 atoms (starting temperature 3100 to 3800 K) at 6.9 to 32 K/ps, at the stated density. Of several coolings of each, the amorphous one of lowest energy was annealed by the learned potential PET-MAD. The amorphous ones were 4 from NEP89. VASP, in r²SCAN+rVV10 without spin, then relaxed each glass's atoms at 0 K. Springs hindered gas molecules from forming while it was hot, and where there is Si they also hinder any O from bonding to C or H. The density is an input. So fast a quench leaves far more dangling bonds than a real film has, and the composition may really crystallise or unmix.", "cell": "Number 2 of 4. One cell's values scatter about the glass's.", "atoms_in_the_cell": {"B": 54, "H": 31, "N": 35}, "structure": {"method": "A learned potential's quench, last relaxed in r²SCAN+rVV10 by our DFT code.", "cubic_cell_side_angstrom": 9.668, "positions_angstrom": {"B": [[7.61, 7.41, 3.53], [6.84, 1.92, 7.75], [8.68, 3.02, 5.41], [1.16, 4.74, 0.79], [3.09, 7.01, 7.57], [7.79, 2.45, 3.21], [2.56, 5.17, 0.0], [3.22, 2.29, 5.67], [7.67, 5.14, 9.41], [2.93, 0.73, 6.67], [3.3, 0.46, 4.97], [4.34, 7.88, 2.26], [8.97, 2.34, 1.24], [5.37, 9.66, 4.64], [8.33, 0.12, 2.38], [0.79, 6.08, 3.69], [8.41, 0.93, 9.26], [5.1, 3.71, 1.75], [2.38, 9.31, 2.71], [6.79, 4.43, 7.01], [3.18, 0.97, 9.14], [2.85, 6.8, 9.25], [9.43, 4.95, 9.16], [2.24, 4.36, 4.73], [7.86, 6.5, 6.38], [8.66, 0.65, 4.77], [4.52, 6.92, 8.44], [0.1, 6.11, 0.71], [2.32, 5.6, 8.04], [0.31, 5.37, 2.22], [0.81, 4.95, 7.6], [4.17, 5.5, 0.25], [4.11, 5.69, 7.26], [5.89, 6.06, 1.45], [0.4, 3.68, 1.87], [9.53, 7.81, 5.24], [4.28, 0.24, 1.01], [0.16, 8.17, 2.81], [8.23, 5.55, 2.11], [9.49, 0.56, 6.58], [4.39, 3.52, 4.09], [5.21, 5.36, 8.57], [7.53, 4.9, 4.49], [5.74, 2.28, 5.83], [6.39, 0.51, 6.92], [3.83, 5.55, 2.94], [6.79, 2.51, 0.64], [0.5, 5.56, 6.08], [3.69, 4.44, 8.58], [7.95, 7.82, 8.32], [0.96, 0.65, 8.31], [0.04, 3.57, 8.28], [0.18, 3.41, 0.27], [6.17, 8.37, 0.6]], "H": [[4.49, 5.44, 6.17], [0.15, 7.25, 0.44], [6.21, 7.36, 7.23], [4.29, 0.72, 4.27], [3.03, 7.25, 3.83], [4.67, 0.29, 7.84], [5.19, 7.88, 8.52], [0.19, 0.32, 1.02], [5.12, 3.27, 9.37], [1.47, 1.69, 0.43], [1.53, 8.96, 6.96], [1.38, 8.47, 1.12], [5.95, 9.19, 7.37], [5.94, 0.58, 9.45], [0.58, 2.76, 2.65], [1.18, 2.77, 5.61], [9.15, 3.89, 6.02], [2.73, 7.84, 6.8], [6.95, 7.89, 4.39], [9.12, 7.68, 8.26], [2.33, 7.69, 0.16], [1.33, 0.04, 4.46], [5.73, 0.08, 3.49], [5.06, 8.55, 4.98], [3.66, 3.26, 8.39], [3.41, 9.33, 6.0], [5.54, 2.14, 3.04], [3.84, 1.39, 0.54], [8.89, 2.98, 7.7], [1.17, 3.64, 7.65], [8.13, 7.93, 0.62]], "N": [[2.11, 3.09, 5.4], [5.57, 7.47, 1.58], [6.68, 4.96, 8.39], [9.25, 0.54, 8.16], [7.43, 8.19, 9.6], [1.22, 5.33, 4.84], [7.21, 7.46, 7.16], [7.69, 5.95, 3.45], [7.86, 3.44, 4.26], [9.04, 1.69, 5.68], [7.22, 5.54, 1.09], [8.14, 1.03, 3.47], [0.52, 7.47, 4.0], [6.03, 0.88, 5.61], [9.11, 9.17, 5.51], [7.33, 1.85, 9.12], [3.76, 0.73, 7.9], [7.63, 2.65, 1.77], [4.5, 2.82, 5.33], [3.67, 6.93, 3.11], [1.22, 8.82, 2.06], [5.51, 9.62, 0.45], [8.95, 0.78, 1.07], [5.2, 3.09, 3.01], [3.4, 4.53, 3.85], [1.81, 1.06, 9.38], [5.44, 2.96, 0.61], [4.71, 5.15, 1.75], [3.69, 9.19, 2.04], [9.25, 6.68, 6.07], [8.4, 8.34, 2.6], [6.48, 3.0, 6.88], [2.26, 0.12, 4.05], [1.49, 0.33, 6.96], [7.2, 5.27, 5.88]]}}, "density": {"method": "It's an input.", "g_per_cm3": 2.03}, "pressure": {"method": "The static pressure at that density, in r²SCAN+rVV10 by our DFT code.", "known_error": "It was within 1.5 GPa of VASP's in 19 films. It depends on the quench, and isn't a prediction of a deposited film's stress.", "gpa": 5.0}, "thermal_conductivity": {"method": "Calculated by the harmonic theory of Allen and Feldman, in r²SCAN+rVV10 without spin, by our plane-wave PAW DFT code. That relaxed the cell's atoms again at its volume, to 0.003 eV/Å, and found its force constants by perturbation theory, at 500 eV and the k-point (¼, ¼, ¼). They were interpolated to 4×4×4 wavevectors, with the long-ranged forces of the Born charges. A mode's diffusivity sums its couplings to the others by the heat flux, and we gave that sum's delta function a Gaussian's standard deviation of 2.2 meV, which is four spacings of the lower half of the modes. The modes have Bose–Einstein statistics, and the structure is frozen at every temperature. Anharmonicity, the long free paths of sound waves, any electrons' heat and a film's interfaces are left out.", "known_error": "It failed its check, and can read far too low. For 17 films of silicon nitride, silicon and carbon at room temperature, it gave a median 0.7 of the measured value, and 0.4 to 1.0 for eight in ten. It told them apart no better than one constant does. Hydrogenated silicon came out at a third of the measured value, and a bulk diamond-like carbon at under a tenth. Three carbon films read 0.8 to 1.5 at room temperature, and 0.4 to 0.9 at 100 K.", "cautions": ["Some of these results are doubtful; see the notes after them."], "at_300_k_w_per_m_k": 1.09, "along_x_y_and_z_at_300_k_w_per_m_k": [1.01, 1.01, 1.25], "by_temperature_w_per_m_k": {"100 K": 0.377, "150 K": 0.598, "200 K": 0.79, "250 K": 0.952, "300 K": 1.09, "400 K": 1.29, "500 K": 1.43, "600 K": 1.53}, "notes_on_the_results": {"cautions": ["In this cell, halving or doubling the Gaussian changes the value at 100 K by 15%."]}}, "dielectric_response": {"method": "Perturbation theory in r²SCAN+rVV10 by our DFT code, on a shifted 2×2×2 mesh, with the ions' part from the harmonic modes at Γ. One soft mode can dominate that part in a cell.", "known_error": "These weren't checked against measurements, and defect levels in a quenched cell's gap can inflate them. In 16 cells the electronic constant was a median 7% above that of a method in VASP, and the static one 11%.", "electronic_dielectric_constant": 4.64, "static_dielectric_constant": 6.78, "mean_born_charges_e": {"B": 1.31, "H": 0.05, "N": -2.06}}, "notes_on_the_results": {"remarks": ["2 of the 6 melts ended with crystallites or stacked layers, and are left out."]}, "run_times": ["r²SCAN+rVV10 relaxation, perturbation theory with a field and Allen–Feldman sums in our DFT code (120 atoms): 535 s on 16 vCPUs (AMD EPYC)."]}